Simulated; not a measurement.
{"formula": "CsMnF3", "space_group": "P6_3/mmc", "property": "band gap", "method": {"name": "HSE06, without phonons or spin–orbit coupling", "program": "dft", "known_error": "We have no test on such salts of divalent manganese, and in our tests on ten ionic halides without moments, to which it gave 4 to 6 eV, HSE06 was 1.1 to 2.6 eV narrower than the measured band gap."}, "notes": ["Excitations within a partly filled d shell can absorb light far below this gap.", "The remaining notes are on the crystal's structure and ground state.", "r²SCAN+U can choose the wrong magnetic order, or give one to a crystal that really has none."], "structure": {"cell": {"a": 6.235, "c": 15.131}, "sites": [["Cs", "2b", 0, 0, 0.25], ["Cs", "4f", "1/3", "2/3", 0.0975], ["Mn", "2a", 0, 0, 0], ["Mn", "4f", "1/3", "2/3", 0.6515], ["F", "6h", 0.5222, 0.0444, 0.25], ["F", "12k", 0.1654, 0.3308, 0.5791]], "relaxed_in": "r²SCAN+U (U = 1.7 eV on Mn)", "starting_structure": "a calculated one from the Materials Project"}, "values": {"band_gap_eV": 5.69, "gap_type": "direct", "valence_top_at": "Γ", "conduction_bottom_at": "Γ", "least_direct_gap_eV": 5.69, "sizes_of_the_largest_moments_within_atomic_spheres_μB": {"Mn": 4.3}}, "measured": ["Measured on CsMnF3 (Pm-3m): ordered moment 4.77 μB (for Mn, 10 K, neutron powder diffraction)."], "ground_state": {"method": "r²SCAN+U", "program": "dft", "energy_above_hull_meV_per_atom": 0, "band_gap_eV": 4.69, "magnetic_order": "antiferromagnetic"}, "notes_on_the_results": {"notes": ["The valence bands are as high at A, to within 0.01 eV."]}, "run_times": {"this_property": ["HSE06 single point with band energies (30 atoms, 18 k-points, bands at 3 k-points, spin-polarised): 1.7 min on 16 vCPUs (Intel Xeon)."]}}